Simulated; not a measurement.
{"formula": "YAgSn", "space_group": "P6_3mc", "property": "surface energy and work function", "of": {"face": "(1 0 -1 2)", "terminations": ["half a plane of Ag, with Sn at 0.52 Å and 2 Y at 0.81 Å beneath it as cut", "half a plane of Ag, with Sn at 1.31 Å beneath it as cut"]}, "method": {"name": "r²SCAN on a slab", "program": "dft", "known_error": "In our r²SCAN tests, work functions were 0.2 eV too low on average and up to 0.7 (37 faces of 16 crystals), and five elements' mean surface energies within 21% of measurement; compounds' are untested."}, "notes": ["The surface stress is rough: in our test on one face of a metal, it went from 0.8 to 1.9 N/m with the mesh and the thickness.", "The cut leaves half of one plane on each side, and a face that ends in a whole plane can have very different values.", "The cut breaks 13.5 Y–Ag (3.05 to 3.59 Å), 11.6 Y–Sn (3.17 to 3.43 Å), 7.7 Ag–Sn (2.81 to 3.01 Å) and 3.9 Y–Y (3.72 Å) bonds per nm², for the two new faces together.", "The slab's two sides differ, so its energy and stress are their means, and any pair of numbers is in the order of the terminations.", "The slab is bare and stoichiometric. A learned potential (PET-OMat) chose its cut and starting positions, from which r²SCAN relaxed it, with its middle held. A reconstruction may have been missed, and no other thickness was tried.", "The values leave out spin–orbit coupling."], "caution": "The crystal's structure or ground state is in some doubt; see the notes after the results.", "structure": {"cell": {"a": 4.705, "c": 7.447}, "sites": [["Y", "2a", 0, 0, 0], ["Ag", "2b", "1/3", "2/3", 0.1854], ["Sn", "2b", "1/3", "2/3", 0.7806]], "relaxed_in": "r²SCAN", "starting_structure": "a calculated one from the Materials Project", "slab": {"atoms": 60, "thickness_A": 13.7, "surface_cell": {"a": 9.41, "b": 11.04, "gamma": 90.0}}}, "values": {"mean_surface_energy_J_per_m2": 1.15, "work_function_eV": [3.62, 4.04], "mean_tensile_surface_stress_averaged_over_directions_N_per_m": 0.8, "outer_atoms_move_out_from_slab_middle_A": [{"Ag": -0.61}, {"Ag": -0.44}]}, "ground_state": {"method": "r²SCAN", "program": "dft", "energy_above_hull_meV_per_atom": 0, "magnetic_order": "none"}, "notes_on_the_results": {"notes": ["Another cut of this face gives 1.12 J/m², as the mean of its two sides.", "The remaining notes are on the crystal's structure and ground state.", "Learned potentials relaxed some other structures of this formula and put them higher, and DFT didn't calculate them, so one may still be lower."]}, "run_times": {"this_property": ["The learned potential PET-OMat, first guess at the structure, which DFT may not use (6 atoms): 9 s on 4 vCPUs (AMD EPYC).", "The learned potential PET-OMat, screening and relaxations of candidate slabs, 3 runs (at most 112 atoms): from 28 s (1 face) to 2.4 min (12 faces) on 16 vCPUs (AMD EPYC), summing to 3.4 min.", "r²SCAN relaxation in a fixed cell, 6 runs (cell with vacuum): from 18 s (12 atoms, 64 k-points, 5 steps) to 5.3 min (60 atoms, 16 k-points, 6 steps) on 16 vCPUs (Intel Xeon), summing to 11 min.", "r²SCAN single point, 7 runs: from 32 s (12 atoms, 756 k-points) to 3.4 min (60 atoms, 30 k-points, cell with vacuum) on 16 vCPUs, summing to 9.1 min.", "r²SCAN single point, 4 runs: from 25 s (6 atoms, 1,296 k-points) to 1.8 min (6 atoms, 1,536 k-points) on 4 vCPUs (Intel Xeon), summing to 4.8 min.", "Together these used 6.6 vCPU-hours.", "These runs were for 6 cuts of its faces together."]}}